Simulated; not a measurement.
{"formula": "Na3NiIn2O6", "space_group": "C2/m", "property": "band gap", "method": {"name": "HSE06, without phonons or spin–orbit coupling", "program": "dft", "known_error": "In our tests on 44 magnetic insulators of 3d metals, HSE06 missed the measured gap, mostly an edge of absorption, by 0.7 eV on average, and was usually too wide."}, "notes": ["Whether the gap is direct is judged in the zone of the magnetic cell, which is twice as large as the crystal's primitive cell and folds its bands.", "HSE06 with spin–orbit coupling isn't set up here for magnets.", "Spin–orbit coupling, which is left out, may change this gap.", "The remaining notes are on the crystal's structure and ground state.", "r²SCAN+U can choose the wrong magnetic order, or give one to a crystal that really has none."], "caution": "The crystal's structure or ground state is in some doubt; see the notes after the results.", "structure": {"cell": {"a": 5.406, "b": 9.53, "c": 5.658, "beta": 108.07}, "sites": [["Na", "2a", 0, 0, 0], ["Na", "4g", 0, 0.337, 0], ["Ni", "2d", 0, 0.5, 0.5], ["In", "4h", 0, 0.1694, 0.5], ["O", "4i", 0.2663, 0, 0.6954], ["O", "8j", 0.2322, 0.341, 0.7146]], "relaxed_in": "r²SCAN+U (U = 2.4 eV on Ni)", "starting_structure": "a calculated one from the Alexandria database"}, "values": {"band_gap_eV": 2.11, "gap_type": "indirect", "least_direct_gap_eV": 2.2, "band_gap_with_spin_orbit_eV": null, "sizes_of_the_largest_moments_within_atomic_spheres_μB": {"Ni": 0.94}}, "ground_state": {"method": "r²SCAN+U", "program": "dft", "energy_above_hull_meV_per_atom": 41, "band_gap_eV": 0.73, "magnetic_order": "antiferromagnetic", "kind_of_order_is_decided_in_this_method": false}, "notes_on_the_results": {"notes": ["The remaining notes are on the crystal's structure and ground state.", "The magnetic order is undecided, since the lowest states are too close to rank with confidence.", "The gap depends on the order: in r²SCAN+U and on the same k-points, another state, with a net moment of 1.0 μB per formula unit, has a gap that is 0.16 eV narrower."]}, "run_times": {"this_property": ["HSE06 single point with band energies (24 atoms, 32 k-points, bands at 6 k-points, spin-polarised): 2.6 min on 16 vCPUs (Intel Xeon)."]}}